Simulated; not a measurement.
{"formula": "Cu2MgIn2S5", "space_group": "Cm", "property": "electric field gradients and quadrupole couplings", "method": {"name": "r²SCAN", "program": "dft", "known_error": "In our tests on 74 crystals, 83 quadrupole couplings of various elements lay typically 10% from the measured ones, and within 25% four times in five, though small ones can be far off."}, "notes": ["The gradients are for atoms at rest. Vzz is the tensor's principal value of largest size. A coupling is the size of eQVzz/h, for the isotope's tabulated quadrupole moment Q (Stone, IAEA, INDC(NDS)-0833, 2021). A site's number counts its element's sites in the structure's order.", "Spin–orbit coupling is left out, which can move the gradients at and beside In. In our tests it moved some heavy elements' by next to nothing, and Bi's in Bi₂Se₃ by over half.", "The remaining notes are on the crystal's structure and ground state.", "r²SCAN puts Cu's and Ag's filled d levels too high, so such a compound's gap is typically 0.6 to 1.1 eV too narrow, and can close."], "caution": "Some of these results are doubtful; see the notes after them.", "structure": {"cell": {"a": 20.493, "b": 3.955, "c": 5.513, "beta": 105.53}, "sites": [["Cu", "2a", 0, 0, 0], ["Cu", "2a", 0.1955, 0, 0.1992], ["Mg", "2a", 0.4038, 0, 0.4138], ["In", "2a", 0.5959, 0, 0.6058], ["In", "2a", 0.7974, 0, 0.8161], ["S", "2a", 0.0982, 0, 0.3319], ["S", "2a", 0.2945, 0, 0.5333], ["S", "2a", 0.4983, 0, 0.7833], ["S", "2a", 0.6974, 0, 0.9842], ["S", "2a", 0.9038, 0, 0.1547]], "relaxed_in": "r²SCAN", "starting_structure": "a calculated one, made by putting other elements into a structure from the Materials Project or the Crystallography Open Database and relaxing it with the learned potential PET-OMat"}, "values": {"sites": {"Cu1": {"Vzz_1e21_V_per_m2": -1.87, "asymmetry": 0.97, "Vzz_axis": "along b", "isotope": "63Cu", "quadrupole_coupling_size_MHz": 9.93, "highest_NQR_line_MHz": 5.69}, "Cu2": {"Vzz_1e21_V_per_m2": 1.21, "asymmetry": 0.4, "Vzz_axis": "towards a neighbouring S", "isotope": "63Cu", "quadrupole_coupling_size_MHz": 6.42, "highest_NQR_line_MHz": 3.3}, "Mg": {"Vzz_1e21_V_per_m2": 0.78, "asymmetry": 0.99, "isotope": "25Mg", "quadrupole_coupling_size_MHz": 3.77, "highest_NQR_line_MHz": 1.0}, "In1": {"Vzz_1e21_V_per_m2": -4.48, "asymmetry": 0.62, "isotope": "115In", "quadrupole_coupling_size_MHz": 83.6, "highest_NQR_line_MHz": 13.5}, "In2": {"Vzz_1e21_V_per_m2": -4.37, "asymmetry": 0.8, "isotope": "115In", "quadrupole_coupling_size_MHz": 81.5, "highest_NQR_line_MHz": 12.9}, "S1": {"Vzz_1e21_V_per_m2": -6.41, "asymmetry": 0.58, "isotope": "33S", "quadrupole_coupling_size_MHz": 10.8, "highest_NQR_line_MHz": 5.67}, "S2": {"Vzz_1e21_V_per_m2": -6.91, "asymmetry": 0.59, "isotope": "33S", "quadrupole_coupling_size_MHz": 11.6, "highest_NQR_line_MHz": 6.12}, "S3": {"Vzz_1e21_V_per_m2": 7.58, "asymmetry": 0.26, "isotope": "33S", "quadrupole_coupling_size_MHz": 12.7, "highest_NQR_line_MHz": 6.44}, "S4": {"Vzz_1e21_V_per_m2": -5.87, "asymmetry": 0.87, "isotope": "33S", "quadrupole_coupling_size_MHz": 9.85, "highest_NQR_line_MHz": 5.51}, "S5": {"Vzz_1e21_V_per_m2": 8.3, "asymmetry": 0.19, "isotope": "33S", "quadrupole_coupling_size_MHz": 13.9, "highest_NQR_line_MHz": 7.0}}}, "ground_state": {"method": "r²SCAN", "program": "dft", "energy_above_hull_meV_per_atom": 23, "magnetic_order": "none"}, "notes_on_the_results": {"notes": ["By Löwdin's projections, Cu1's d orbitals hold 9.82 electrons, and dxy + dx²−y² − (dxz + dyz)/2 − dz² is 0.00, with z along the axis of Vzz; Cu2's d orbitals hold 9.81 electrons, and dxy + dx²−y² − (dxz + dyz)/2 − dz² is 0.00, with z along the axis of Vzz. These counts move charge from anions to cations, so they compare only between sites with like neighbours, and to about 0.03 electron. A positive imbalance makes Vzz more positive, but uneven p orbitals, which aren't counted, often outweigh it.", "Where the asymmetry is near 1, Vzz's sign and axis say little."]}, "run_times": {"this_property": ["r²SCAN single point with electric field gradients (10 atoms, 192 k-points): 18 s on 4 vCPUs (AMD EPYC).", "r²SCAN single point (10 atoms, 192 k-points): 26 s on 4 vCPUs (AMD EPYC).", "Together these used 2.9 vCPU-minutes."]}}